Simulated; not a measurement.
{"formula": "CuScOS", "space_group": "P222_1", "property": "effective masses", "method": {"name": "r²SCAN without spin–orbit coupling or phonons, as the bare bands' conductivity masses, averaged over each edge's carriers at 300 K", "program": "The DFT code and BoltzTraP2 26.3.1", "known_error": "In our tests against HSE06 with spin–orbit coupling, r²SCAN's mean masses were 8% off for the electrons of 12 semiconductors and 13% off for the holes of nine, which were mostly too light."}, "notes": ["A carrier's mass is the harmonic mean over directions.", "The distance to the next band is the least at one k-point, among the states within 0.1 eV of the edge.", "Coordinates of k are in the reciprocal axes of the conventional cell.", "The remaining notes are on the crystal's structure and ground state.", "r²SCAN puts Cu's and Ag's filled d levels too high, so such a compound's gap is typically 0.6 to 1.1 eV too narrow, and can close."], "structure": {"cell": {"a": 5.293, "b": 9.958, "c": 5.292}, "sites": [["Cu", "2a", 0.277, 0, 0], ["Cu", "2c", 0, 0.1954, 0.25], ["Sc", "2c", 0, 0.5963, 0.25], ["Sc", "2d", 0.5, 0.4037, 0.25], ["O", "2b", 0.2481, 0.5, 0], ["O", "2b", 0.7488, 0.5, 0], ["S", "4e", 0.2822, 0.2129, 0.9685]], "relaxed_in": "r²SCAN", "starting_structure": "a calculated one from the Open Quantum Materials Database"}, "values": {"electron_mass_mₑ": 1.0, "electron_masses_by_direction_mₑ": {"along c": 0.68, "along a": 0.69, "along b": 19}, "electron_density_of_states_mass_mₑ": 1.5, "effective_density_of_conduction_states_at_300_K_per_cm3": 4.6e+19, "conduction_bottom_at": "Γ", "distance_to_the_next_conduction_band_eV": 0.1, "hole_mass_mₑ": 1.8, "hole_masses_by_direction_mₑ": {"along c": 1.2, "along a": 1.5, "along b": 5.7}, "hole_density_of_states_mass_mₑ": 3.7, "effective_density_of_valence_states_at_300_K_per_cm3": 1.8e+20, "valence_top_at": "zone-boundary point k = (0.5, 0, 0.5)", "distance_to_the_next_valence_band_eV": 0.0}, "ground_state": {"method": "r²SCAN", "program": "dft", "energy_above_hull_meV_per_atom": 123, "magnetic_order": "none"}, "notes_on_the_results": {"notes": ["The remaining notes are on the crystal's structure and ground state.", "The crystal's relaxation began in space group P2_1 with 16 atoms in the primitive cell, and ended within 0.03 Å of the higher symmetry of space group P222_1."]}, "run_times": {"this_property": ["r²SCAN single point with band energies, 6 runs (16 atoms, 36 k-points): from 7 s (bands at 65 k-points) to 40 s (bands at 258 k-points) on 16 vCPUs, summing to 2.2 min.", "r²SCAN single point with band energies (16 atoms, 36 k-points, bands at 1 k-point): 37 s on 4 vCPUs (AMD EPYC).", "BoltzTraP2, band interpolation and Boltzmann transport (16 atoms, 6 bands, 707 irreducible k-points): 26 s on 4 vCPUs (Intel Xeon).", "Together these used 40 vCPU-minutes."]}}